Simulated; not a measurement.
{"formula": "Ag3OsI2Br6", "space_group": "C2/m", "property": "Mössbauer parameters", "of": {"nucleus": "189Os"}, "method": {"name": "r²SCAN+rVV10", "program": "dft", "known_error": "These runs use the DFT code's usual PAW data, as the ground state did."}, "notes": ["The parameters are for atoms at rest. Velocities are for the γ ray of 36.2 keV. The coupling is eQVzz, for the ground level's tabulated quadrupole moment Q of +860 mb (Stone, IAEA, INDC(NDS)-0833, 2021).", "The hyperfine field rests on the calculated magnetic order, leaves out its orbital and dipolar parts, which can be as large, and isn't given as a value. It has hardly been tested at this nucleus, and may be several times off.", "The isomer shift is against a source of ¹⁸⁹Ir, from the density at the nucleus by a straight line that is fitted to the measured shifts of 5 sites. So few sites, none of them in an alloy, make the known error itself unsure, and three of them are complex ions, which we calculated in salts of our own choice. We haven't compared this nucleus's calculated couplings with measured ones.", "Spin–orbit coupling is left out, which can move the gradients at and beside Os and I. In our tests it moved some heavy elements' by next to nothing, and Bi's in Bi₂Se₃ by over half.", "The gradients are those of the magnetic state, whose order, uneven filling of the orbitals or slight distortion can give a site a gradient or an asymmetry that the structure's symmetry forbids.", "The gradient at Os depends on how its open d shell is filled, which spin–orbit coupling, left out here, can change. In our tests on four salts of Fe with nearly degenerate d orbitals, the splittings were mostly 1.6 to 3 times too large.", "The remaining notes are on the crystal's structure and ground state.", "Without a U, r²SCAN+rVV10 can turn an insulating oxide or halide with moments into a metal.", "The magnetic orders were compared without spin–orbit coupling, which is strong on Os, and can change which is lowest.", "r²SCAN+rVV10 can give a metal moments that are too large, or that the real one lacks, and can choose the wrong order."], "values": {"sites": {"Os": {"isomer_shift_mm_per_s": 0.89, "quadrupole_coupling_mm_per_s": -8.1, "Vzz_1e21_V_per_m2": -11.4, "asymmetry": 0.08, "Vzz_axis": "at 15° to its shortest bond (to Br)", "contact_hyperfine_field_T": null}}}, "structure": {"cell": {"a": 14.54, "b": 7.685, "c": 6.064, "beta": 92.84}, "sites": [["Ag", "2a", 0, 0, 0], ["Ag", "4f", 0.25, 0.25, 0.5], ["Os", "2d", 0, 0.5, 0.5], ["I", "4i", 0.1812, 0, 0.1994], ["Br", "4i", 0.3668, 0, 0.7394], ["Br", "8j", 0.0769, 0.2709, 0.7298]], "relaxed_in": "r²SCAN+rVV10", "starting_structure": "a calculated one from the Alexandria database"}, "ground_state": {"method": "r²SCAN+rVV10", "program": "dft", "energy_above_hull_meV_per_atom": 7, "magnetic_order": "antiferromagnetic"}, "notes_on_the_results": {"notes": ["At Os the calculation gives a contact hyperfine field of size 35.1 T.", "By Löwdin's projections in the DFT code, Os's d orbitals hold 6.53 electrons, and dxy + dx²−y² − (dxz + dyz)/2 − dz² is −0.18, with z along the axis of Vzz. These counts move charge from anions to cations, so they compare only between sites with like neighbours, and to about 0.03 electron. A positive imbalance makes Vzz more positive, but uneven p orbitals, which aren't counted, often outweigh it.", "The remaining notes are on the crystal's structure and ground state.", "Spin–orbit coupling takes the ground state's density of states at the Fermi level from 0.20 to 0.33 per eV per atom."]}, "run_times": {"this_property": ["r²SCAN+rVV10 single point with electric field gradients (24 atoms, 288 k-points, spin-polarised): 3.9 min on 16 vCPUs (Intel Xeon).", "r²SCAN+rVV10 single point with electric field gradients on a coarser k-mesh as a check (24 atoms, 144 k-points, spin-polarised): 99 s on 16 vCPUs (Intel Xeon).", "r²SCAN+rVV10 single point (24 atoms, 144 k-points, spin-polarised): 4.3 min on 16 vCPUs (Intel Xeon).", "Together these used 2.6 vCPU-hours."]}}